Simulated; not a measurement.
{"formula": "Sr2NbN3", "space_group": "C2/c", "property": "electric field gradients and quadrupole couplings", "method": {"name": "r²SCAN", "program": "dft", "known_error": "In our tests on 74 crystals, 83 quadrupole couplings of various elements lay typically 10% from the measured ones, and within 25% four times in five, though small ones can be far off."}, "notes": ["The gradients are for atoms at rest. Vzz is the tensor's principal value of largest size. A coupling is the size of eQVzz/h, for the isotope's tabulated quadrupole moment Q (Stone, IAEA, INDC(NDS)-0833, 2021). A site's number counts its element's sites in the structure's order.", "The remaining notes are on the crystal's structure and ground state.", "The gap in r²SCAN is typically 20 to 30% too narrow, by our tests."], "caution": "Some of these results are doubtful; see the notes after them.", "structure": {"cell": {"a": 6.022, "b": 11.237, "c": 12.567, "beta": 92.53}, "sites": [["Sr", "8f", 0.2301, 0.1157, 0.4227], ["Sr", "8f", 0.2414, 0.2017, 0.8578], ["Nb", "8f", 0.2333, 0.4987, 0.3368], ["N", "4e", 0, 0.5874, 0.25], ["N", "4e", 0, 0.998, 0.25], ["N", "8f", 0.1669, 0.338, 0.3749], ["N", "8f", 0.2097, 0.0929, 0.0406]], "relaxed_in": "r²SCAN", "starting_structure": "a calculated one from the Materials Project"}, "values": {"sites": {"Sr1": {"Vzz_1e21_V_per_m2": -4.63, "asymmetry": 0.99, "isotope": "87Sr", "quadrupole_coupling_size_MHz": 34.1, "highest_NQR_line_MHz": 5.21}, "Sr2": {"Vzz_1e21_V_per_m2": -3.19, "asymmetry": 0.43, "isotope": "87Sr", "quadrupole_coupling_size_MHz": 23.5, "highest_NQR_line_MHz": 3.86}, "Nb": {"Vzz_1e21_V_per_m2": -5.49, "asymmetry": 0.51, "Vzz_axis": "at 72° to its shortest bond (to N)", "isotope": "93Nb", "quadrupole_coupling_size_MHz": 42.5, "highest_NQR_line_MHz": 6.93}, "N1": {"Vzz_1e21_V_per_m2": -2.5, "asymmetry": 0.32, "isotope": "14N", "quadrupole_coupling_size_MHz": 1.23, "highest_NQR_line_MHz": 1.02}, "N2": {"Vzz_1e21_V_per_m2": -2.06, "asymmetry": 0.59, "isotope": "14N", "quadrupole_coupling_size_MHz": 1.02, "highest_NQR_line_MHz": 0.914}, "N3": {"Vzz_1e21_V_per_m2": -2.71, "asymmetry": 0.83, "isotope": "14N", "quadrupole_coupling_size_MHz": 1.34, "highest_NQR_line_MHz": 1.28}, "N4": {"Vzz_1e21_V_per_m2": -2.51, "asymmetry": 0.94, "isotope": "14N", "quadrupole_coupling_size_MHz": 1.24, "highest_NQR_line_MHz": 1.22}}}, "ground_state": {"method": "r²SCAN", "program": "dft", "energy_above_hull_meV_per_atom": 0, "magnetic_order": "none"}, "notes_on_the_results": {"notes": ["By Löwdin's projections, Nb's d orbitals hold 3.64 electrons, and dxy + dx²−y² − (dxz + dyz)/2 − dz² is −0.08, with z along the axis of Vzz. These counts move charge from anions to cations, so they compare only between sites with like neighbours, and to about 0.03 electron. A positive imbalance makes Vzz more positive, but uneven p orbitals, which aren't counted, often outweigh it.", "Where the asymmetry is near 1, Vzz's sign and axis say little.", "The remaining notes are on the crystal's structure and ground state.", "Learned potentials relaxed some other structures of this formula and put them higher, and DFT didn't calculate them, so one may still be lower."]}, "run_times": {"this_property": ["r²SCAN single point with electric field gradients (24 atoms, 108 k-points): 9 s on 16 vCPUs (AMD EPYC).", "r²SCAN single point (24 atoms, 108 k-points): 16 s on 16 vCPUs (AMD EPYC).", "Together these used 6.7 vCPU-minutes."]}}